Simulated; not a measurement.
{"formula": "Ac2CuPdO6", "space_group": "P2_1/c", "property": "electric field gradients and quadrupole couplings", "method": {"name": "r²SCAN+U (U = 3 eV on Cu)", "program": "dft", "known_error": "In our tests on 74 crystals, none a known magnet or with a U, 83 quadrupole couplings lay typically 10% from the measured ones, but small ones can be far off, and in four salts with nearly degenerate d orbitals Fe's Mössbauer splittings were mostly 1.6 to 3 times too large."}, "notes": ["The gradients are for atoms at rest. Vzz is the tensor's principal value of largest size. A coupling is the size of eQVzz/h, for the isotope's tabulated quadrupole moment Q (Stone, IAEA, INDC(NDS)-0833, 2021). A site's number counts its element's sites in the structure's order.", "We haven't compared a gradient at Ac with measurement, so the known error doesn't cover it.", "The gradients are those of the magnetic state, whose order, uneven filling of the orbitals or slight distortion can give a site a gradient or an asymmetry that the structure's symmetry forbids. Where it makes a site's atoms differ, the largest is given. An NQR line leaves out the hyperfine field of that order, which would split it.", "The values leave out spin–orbit coupling.", "The remaining notes are on the crystal's structure and ground state.", "In our tests on ten oxides and oxychlorides of divalent Cu, the gap in r²SCAN with a U missed measured ones by 0.4 eV on average, and was from 1.0 too narrow to 0.4 too wide.", "r²SCAN+U can choose the wrong magnetic order, or give one to a crystal that really has none.", "Where Cu is beyond divalent, the gap and the moments can be false: r²SCAN with a U gave both to LaCuO₃, whose films are paramagnetic metals (Wang et al., arXiv:2504.07369, 2025)."], "caution": "Some of these results are doubtful; see the notes after them.", "values": {"sites": {"Cu": {"Vzz_1e21_V_per_m2": -19.9, "asymmetry": 0.06, "Vzz_axis": "towards a neighbouring O", "isotope": "63Cu", "quadrupole_coupling_size_MHz": 106, "highest_NQR_line_MHz": 52.9}, "Pd": {"Vzz_1e21_V_per_m2": null}, "Ac": {"Vzz_1e21_V_per_m2": 17.6, "asymmetry": 0.99}, "O1": {"Vzz_1e21_V_per_m2": 13.4, "asymmetry": 0.11, "isotope": "17O", "quadrupole_coupling_size_MHz": 8.27, "highest_NQR_line_MHz": 2.47}, "O2": {"Vzz_1e21_V_per_m2": 13.5, "asymmetry": 0.09, "isotope": "17O", "quadrupole_coupling_size_MHz": 8.36, "highest_NQR_line_MHz": 2.5}, "O3": {"Vzz_1e21_V_per_m2": 12.1, "asymmetry": 0.05, "isotope": "17O", "quadrupole_coupling_size_MHz": 7.5, "highest_NQR_line_MHz": 2.25}}}, "structure": {"cell": {"a": 5.568, "b": 5.543, "c": 10.011, "beta": 123.26}, "sites": [["Cu", "2a", 0, 0, 0], ["Pd", "2d", 0.5, 0, 0.5], ["Ac", "4e", 0.2427, 0.0258, 0.7493], ["O", "4e", 0.1813, 0.2177, 0.4677], ["O", "4e", 0.2504, 0.7132, 0.4691], ["O", "4e", 0.314, -0.0011, 0.2619]], "relaxed_in": "r²SCAN+U (U = 3 eV on Cu)", "starting_structure": "a calculated one from the Alexandria database"}, "ground_state": {"method": "r²SCAN+U", "program": "dft", "energy_above_hull_meV_per_atom": 0, "magnetic_order": "antiferromagnetic"}, "notes_on_the_results": {"notes": ["In 10²¹ V/m², Vzz comes out as −4.35 (asymmetry 0.16) at Pd. That isn't given as a value, since it's what is left of large parts that cancel, on which our codes have disagreed.", "Among the atoms of Cu, Vzz lies along 2 different directions.", "By Löwdin's projections, Cu's d orbitals hold 9.24 electrons, and dxy + dx²−y² − (dxz + dyz)/2 − dz² is −0.60, with z along the axis of Vzz. These counts move charge from anions to cations, so they compare only between sites with like neighbours, and to about 0.03 electron. A positive imbalance makes Vzz more positive, but uneven p orbitals, which aren't counted, often outweigh it.", "Where the asymmetry is near 1, Vzz's sign and axis say little.", "The remaining notes are on the crystal's structure and ground state.", "The electrons with a U may settle in several states, and this is the lowest that a search found in this cell."]}, "run_times": {"this_property": ["r²SCAN+U single point with electric field gradients (40 atoms, 80 k-points, spin-polarised): 78 s on 16 vCPUs (Intel Xeon).", "r²SCAN+U single point (40 atoms, 80 k-points, spin-polarised): 2.1 min on 16 vCPUs (Intel Xeon).", "Together these used 54 vCPU-minutes."]}}